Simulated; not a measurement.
{"formula": "Ba2YInSe5", "space_group": "Cmc2_1", "property": "relaxed structure and ground state", "method": {"name": "BEEF-vdW", "program": "VASP 6.6.1", "in_general": "The crystal is relaxed with density functional theory in VASP, a plane-wave PAW code, using BEEF-vdW, a nonlocal van der Waals functional that was trained on molecules, solids and surfaces, with spin. DFT starts from a learned potential's guess (PET-MAD or PET-OMat) where that lies near the starting structure, and from the starting structure too where the guess goes far. A few collinear magnetic orders are tried wherever a moment survives, and the relaxation keeps the starting symmetry unless such an order lowers it. All this is at 0 K, for perfectly ordered crystals, without zero-point energy, spin–orbit coupling or a Hubbard U. VASP gives the energies, forces and stresses, and our own optimiser moves the atoms and the cell, with the stress corrected for the finite cutoff."}, "structure": {"cell": {"a": 4.328, "b": 19.238, "c": 13.562}, "sites": [["Ba", "4a", 0, 0.1181, 0], ["Ba", "4a", 0, 0.1319, 0.3667], ["Y", "4a", 0, 0.2116, 0.6625], ["In", "4a", 0, 0.4459, 0.2437], ["Se", "4a", 0, 0.0516, 0.6297], ["Se", "4a", 0, 0.2904, 0.0231], ["Se", "4a", 0, 0.3118, 0.31], ["Se", "4a", 0, 0.3552, 0.6801], ["Se", "4a", 0, 0.4959, 0.9137]], "relaxed_in": "BEEF-vdW", "starting_structure": "a measured one from the Crystallography Open Database", "before_relaxation": {"space_group": "Cmc2_1", "cell": {"a": 4.252, "b": 18.74, "c": 13.271}, "sites": [["Ba", "4a", 0, 0.1171, 0], ["Ba", "4a", 0, 0.1325, 0.3682], ["Y", "4a", 0, 0.211, 0.6635], ["In", "4a", 0, 0.4481, 0.2447], ["Se", "4a", 0, 0.0502, 0.6319], ["Se", "4a", 0, 0.291, 0.0235], ["Se", "4a", 0, 0.313, 0.3119], ["Se", "4a", 0, 0.357, 0.6816], ["Se", "4a", 0, 0.4951, 0.9156]]}}, "values": {"volume_Å3_per_atom": 31.37, "density_g_per_cm3": 5.14, "formation_energy_eV_per_atom": -1.69, "band_gap_eV": 1.17, "least_direct_gap_eV": 1.17, "magnetic_order": "none"}, "measured": ["Measured at 153 K: a = 4.252 Å, b = 18.740 Å and c = 13.271 Å (Yin et al., Inorganic Chemistry, 2012; COD 4329518). The relaxed volume is 6.8% larger. In the measured cell, the relaxed fractional coordinates put every atom within 0.05 Å of its measured place."], "notes_on_the_results": {"notes": ["Relaxed Ba₂YInSe₅: space group Cmc2_1, 18 atoms in the primitive cell, 31.37 Å³ per atom, 5.14 g/cm³", "Neighbours: Ba1 and Ba2 have 8 Se at 3.30 to 3.89 Å. Y has 6 Se at 2.77 to 3.11 Å [YSe₆ octahedron, uneven bonds, angles 84 to 98°]. In has 4 Se (1 at 2.56, 2 at 2.66 and 1 at 2.73 Å) [InSe₄, with angles of 97, 102, 109 and 121°]. Se1 has 2 In at 2.66 Å (109° apart), 1 Y at 3.11 Å and 2 Ba at 3.71 and 3.89 Å. Se2 has 2 Y at 2.87 Å (98° apart) and 3 Ba (1 at 3.33 and 2 at 3.38 Å). Se3 has 1 In at 2.73 Å, 2 Y at 2.98 Å and 3 Ba (1 at 3.54 and 2 at 3.63 Å). Se4 has 1 Y at 2.77 Å and 4 Ba (2 at 3.30 and 2 at 3.34 Å). Se5 has 1 In at 2.56 Å and 4 Ba (2 at 3.34 and 2 at 3.40 Å). The shortest Y–In distance is 3.88 Å.", "Formation energy: −1.690 eV per atom, from bcc Ba (space group Im-3m), hcp Y (space group P6_3/mmc), tetragonal In (space group I4/mmm) and trigonal Se (space group P3_121).", "Magnetism: no moments survive from a start with parallel spins.", "Band gap (BEEF-vdW): 1.17 eV, direct, at Γ."]}, "run_times": {"this_calculation": ["VASP, BEEF-vdW single point, 2 runs (18 atoms): 72 s (10 k-points, spin-polarised, light settings) and 3.5 min (40 k-points) on 32 vCPUs.", "The learned potential PET-OMat, finite-difference Hessian to precondition DFT's relaxation (18 atoms): 9 s on 4 vCPUs (AMD EPYC).", "VASP, BEEF-vdW relaxation (18 atoms, 10 k-points, 7 steps): 5.2 min on 32 vCPUs (Intel Xeon).", "VASP, BEEF-vdW single point with band energies (18 atoms, 20 k-points, bands at 59 k-points): 8.7 min on 32 vCPUs (AMD EPYC).", "Together these used 9.9 vCPU-hours."]}}